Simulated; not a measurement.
{"formula": "V0.25Mg0.75B2", "space_group": "P6/mmm", "property": "random alloy", "of": {"alloy": "V1-xMgxB2", "x": 0.75}, "method": {"name": "r²SCAN on a special quasirandom cell of 60 atoms, at 0 K and without the entropy of mixing", "program": "The DFT code, and icet 4.0 for the arrangement", "known_error": "We have no test on such alloys, and in our tests on eight alloys of two metals, the mixing energy missed the measured or fitted one by 17 meV per atom on average, and by 48 in Cu–Au."}, "notes": ["Neither end member was found to have moments, and the cell was calculated without spin.", "The distances are means over each shared site's 12 nearest atoms.", "The formation energy is relative to hcp Mg, bcc V and α-rhombohedral B.", "Our list of phases has no other structure of this formula, so none was compared."], "values": {"mixing_energy_meV_per_atom": 32.6, "interaction_parameter_eV_per_shared_site": 0.522, "formation_energy_eV_per_atom": -0.297, "density_g_per_cm3": 3.24, "volume_Å3_per_atom": 8.99, "volume_above_vegards_law_percent": -1.0, "mean_nearest_neighbour_distances_Å": {"V–B": 2.4, "Mg–B": 2.45}}, "structure": {"cell": {"a": 3.036, "c": 3.379}, "sites": [[{"V": 0.25, "Mg": 0.75}, "1a", 0, 0, 0], ["B", "2d", "1/3", "2/3", 0.5]], "relaxed_in": "r²SCAN", "starting_structure": "one between the relaxed VB2 and MgB2, both begun in the structure of VB2, which is a measured one from the Crystallography Open Database"}, "ground_state": {"method": "r²SCAN", "program": "dft", "energy_above_hull_meV_per_atom": 41}, "notes_on_the_results": {"notes": ["Among measured and predicted phases the hull is of MgB2 (P6/mmm) and MgV2B6 (R-3m), and lies 8 meV per atom below the end members in this structure, from which the mixing energy is taken.", "The mixing energy takes the end members on the cell's own k-points, and would be 32.5 meV per atom with them on their usual meshes. In our tests on small cells of metals, the k-points left errors of up to 4 meV per atom in the mixing energy.", "The structure is the supercell's average, in VB2's symmetry, and the atoms lie up to 0.19 Å from its sites. A learned potential took the relaxation's first steps, and DFT finished it."]}, "run_times": {"this_property": ["r²SCAN single point, 14 runs: from 3 s (3 atoms, 8×8×8 k-mesh, spin-polarised) to 22 s (3 atoms, 3,600 k-points) on 4 vCPUs, summing to 89 s.", "r²SCAN single point (60 atoms, 180 k-points): 97 s on 16 vCPUs (AMD EPYC).", "r²SCAN relaxation, 5 runs (3 atoms): from 5 s (1,584 k-points, 5 steps) to 13 s (22×22×22 k-mesh, 5 steps) on 4 vCPUs, summing to 36 s.", "r²SCAN relaxation, 2 runs: 6 s (3 atoms, 9,196 k-points, 7 steps) and 1.8 min (60 atoms, 80 k-points, 5 steps) on 16 vCPUs (AMD EPYC).", "r²SCAN single point with band energies, 2 runs (3 atoms): 5 s (13×13×13 k-mesh, bands at 632 k-points) and 6 s (1,859 k-points, bands at 500 k-points) on 4 vCPUs (AMD EPYC).", "The learned potential PET-MAD, first guess at the structure, which DFT may not use (3 atoms): 14 s on 4 vCPUs (AMD EPYC).", "The learned potential PET-MAD, relaxations of the shaken end members, with the choice of their supercell (60 atoms): 42 s on 4 vCPUs (AMD EPYC).", "icet and the learned potential PET-MAD, search for a special quasirandom structure, and its relaxation to start DFT from (60 atoms): 39 s on 4 vCPUs (AMD EPYC).", "Together these used 72 vCPU-minutes.", "Its runs, timed or not, include those on its pure end members."]}}